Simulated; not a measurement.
{"property": "capture of carriers at a defect's level", "host": "monoclinic HfO₂", "formula": "HfO2", "space_group": "P2_1/c", "defect": "an interstitial H next to an interstitial N", "symbol": "H_i–N_i", "level": "(-1/-2)", "series": ["Capture at the levels of H_i–N_i in monoclinic HfO₂", "Capture at the (-1/-2) level of H_i in monoclinic HfO₂, alone and with a neighbouring defect", "Capture at the (-1/-2) level of N_i in monoclinic HfO₂, alone and with a neighbouring defect"], "method": "Every value is calculated by DFT, and not measured, in our plane-wave PAW DFT code. Each is under its method's name: the screened hybrid HSE06; DD-r²SCAN, which is r²SCAN with a share of 1/ε∞ = 0.22 of unscreened exact exchange; the middle-range hybrid HISS; or plain r²SCAN, whose gap is too narrow. The cell has 144 sites, on r²SCAN's lattice, with one mean-value k-point and smooth cutoffs centred on 510 eV (HSE06 and HISS) and 540 eV (DD-r²SCAN and r²SCAN). Each charge's start came from a search of many sites, shapes and spins in r²SCAN and HSE06, on an earlier build. HSE06 relaxed those starts. To find two states that a downhill path joins, one charge's structure is then given the other charge and relaxed. Each method relaxed both states at those spins, and followed each along the line through the minima, with closed shells kept unpolarised. Lower electronic states were searched for at both minima's structures, and not at the other points. The points take a looser SCF tolerance than the default, which moved a test's energy by under 0.2 meV. Where the carrier leaves its orbital on the defect, the difference of the two curves is extended as a straight line. Levels have Kumagai and Oba's correction (Phys. Rev. B 89, 195205), and count from that method's own band edges. The ions beyond the cell are added, as a second vibration that a point charge displaces, to the relaxation energies, Huang–Rhys factors, light, barriers and cross-sections. Cross-sections follow Alkauskas, Yan and Van de Walle (Phys. Rev. B 90, 075202), on each method's anharmonic curves. All take HSE06's electron–phonon coupling with the bands within 26 meV of the edge, uncorrected for the cell's charge, and a point charge's Sommerfeld factor at HSE06's harmonic mean mass. That analysis is by our own code. There is no spin–orbit coupling, dispersion term, vibrational entropy or narrowing of the gap by vibrations.", "lab_check": {"result": "This kind missed most of the marks that were set before it was compared with measurements. Only its levels passed. The figures are HSE06's, mostly for Si, Ge and GaN, and no gate oxide or silicon nitride was checked.", "levels": "Passed in HSE06 and DD-r²SCAN, and missed in the other two. 55 of 57 were found, and missed by 0.13 eV on average (10% of the gap), and by up to 0.67. DD-r²SCAN's missed by 0.13, HISS's by 0.18 and r²SCAN's by 0.28. Differences within a host missed by 0.14 eV, which is 90% of their mean size, though those over 0.2 eV had the right sign in 93% of pairs. The only three in oxides (Ga₂O₃ and ZnO) were all about 0.4 eV too shallow (34 to 71% of their depth). HSE06's gaps of GaN and AlN are 8% too narrow, and the other hybrids' 5 to 16% too wide. Oxides' gaps may be further off.", "relaxation_energies": "Missed. 20 were too large by 0.17 eV on average (53% of the measured mean), as an offset and not a factor, and the other hybrids' were larger still. In GaN about 0.07 eV of that comes from how the measured ones are defined. Changes within a host were good to 28%, and those over 0.1 eV had the right sign in 96% of pairs. Ten phonon energies were 37% too low, largely as they leave out the ions beyond the cell.", "light": "Missed. All 16 energies were too low, by 0.45 eV on average (17%; DD-r²SCAN's missed by 12% and HISS's by 11%) and by up to 1.3 in ZnO, though changes over 0.2 eV within a host all had the right sign. Ten widths in GaN were within 11% on average, but their order was unreliable.", "cross_sections": "Missed badly. 30 of 44 got a value. The 16 that release under three times their relaxation energy were off by a median factor of 10, and by up to 10⁵. The other 14 were off by a median factor of about 6,000, and by up to 10¹⁰ or more, nearly all too low, as were all 7 at attractive centres.", "barriers": "Missed. The cross-sections' own had a value for only 11, which missed by 0.02 eV on average, or as much as their size. Of the 16 classical barriers on the curves, 8 were under 0.1 eV, and the rest were 0.12 to 2.3 eV. So a high barrier or a small cross-section here doesn't show that the real capture is slow."}, "known_error": "A random sample, of 69 levels of 25 defects, was repeated in HSE06 in a cell about twice as large, at one k-point. In gaps over 2 eV the levels moved by 0.3% of the gap on average, the relaxation energies by 1.5% of their mean and the barriers by 5% of theirs. In narrower gaps those were 1.3%, 7% and 27%, the last mostly in a few cases. Cross-sections typically moved under twofold, but at worst by over 10⁵ (in Ge). By the later, fuller set of those repeats, about one in nine distances between the minima, and one in seven Huang–Rhys factors, moved by 10% or more. Searching 26 crossings in all coordinates changed their barriers by about 20% of their mean, and lowered 5 by over 0.1 eV. In a small cell, VASP's HSE06 repeated 172 sums of the two relaxation energies to 0.3% of their mean in the wider gaps, and to 0.5% in the narrower. In one more it ended in another electronic state, and was 55% higher. A barrier that rests on an extended curve is rough. Searching 61 defects again, with three times the random moves, found a lower state at 7 of their 183 stable charges (4%).", "definitions": "Q is the mass-weighted distance along the straight line from the higher charge's minimum (x = 0) to the lower's (x = 1). A charge's relaxation energy is its energy at the other's structure above its own minimum. Its phonon energy is from the cell's curvature along Q about that minimum, and its Huang–Rhys factor counts the phonons in its relaxation. A barrier on the curves is the least classical energy at which the two states meet, with the carrier at its band's edge. Tunnelling or a crossing off the line can make a real activation energy far lower, and a repulsive centre's field adds to it. Marcus's is (released − λ)²/4λ, for the mean relaxation energy λ, where the two are within twofold. A capture is inverted if it releases more than the final charge's relaxation energy. Light's energies are vertical ones, between the level and that band's edge. They're given where they lie in the gap and both charges keep the carrier on the defect, and don't show that it glows. A width is at half height, for a Gaussian. It takes one vibration along the line for all those in the cell, and so is narrower than they would give wherever soft and stiff ones both take part. A cross-section is for direct capture by many phonons alone, into one final structure, and is the coefficient over √(3kT/m), with the density-of-states mass. It leaves out capture through excited or hydrogen-like states, other vibrations, Auger capture and light, so a real one can be far larger. The carrier is taken to be in its band, though many oxides trap holes by themselves. A host's atom between the sites, with an empty site beside it, has sometimes just swung aside by about 1 Å, with its bonds whole. A small v is a vacancy.", "notes_with_values_in_HSE06_unless_they_name_another_method": ["In this host HSE06 traps a hole with no defect, about 0.11 eV from its band's edge. So a defect binds one only by as much as its level is deeper than that.", "Some of these results are doubtful; see the notes after them."], "band_gap_eV": {"HSE06": 5.72, "DD-r²SCAN": 6.58, "HISS": 6.58, "r²SCAN": 4.59}, "level_above_valence_band_eV": {"HSE06": 2.85, "DD-r²SCAN": 3.34, "HISS": 3.42, "r²SCAN": 2.16}, "distance_between_the_minima_u½Å": {"HSE06": 3.88, "DD-r²SCAN": 3.87, "HISS": 3.88, "r²SCAN": 3.89}, "longest_move_of_an_atom_Å": {"HSE06": 0.28, "DD-r²SCAN": 0.29, "HISS": 0.3, "r²SCAN": 0.29}, "part_of_each_relaxation_energy_from_ions_beyond_the_cell_eV": 0.28, "states": [{"charge": -1, "net_spin_μB": 1, "structure_in_HSE06": "One N lies between the sites, with 1 H at 1.01 Å, 4 O at 2.07 to 2.58 Å and 3 Hf at 2.21 to 2.32 Å. One H lies between the sites, with 1 N at 1.01 Å and 3 O at 1.87 to 2.23 Å. Those two atoms are 1.01 Å apart.", "relaxation_energy_eV": {"HSE06": 1.56, "DD-r²SCAN": 1.62, "HISS": 1.69, "r²SCAN": 1.41}, "phonon_energy_meV": {"HSE06": 29, "DD-r²SCAN": 29, "HISS": 29, "r²SCAN": 27}, "Huang_Rhys_factor": {"HSE06": 48.0, "DD-r²SCAN": 49.0, "HISS": 51.0, "r²SCAN": 45.0}}, {"charge": -2, "net_spin_μB": 0, "structure_in_HSE06": "One N lies between the sites, with 1 H at 1.01 Å, 3 Hf at 2.14 to 2.17 Å and 6 O at 2.38 to 2.73 Å. One H lies between the sites, with 1 N at 1.01 Å and 3 O at 1.96 to 2.18 Å. Those two atoms are 1.01 Å apart. Of the host's other atoms, these have drawn together: Hf–O from 3.73 to 2.69 Å.", "relaxation_energy_eV": {"HSE06": 1.73, "DD-r²SCAN": 1.77, "HISS": 1.83, "r²SCAN": 1.6}, "phonon_energy_meV": {"HSE06": 28, "DD-r²SCAN": 29, "HISS": 29, "r²SCAN": 27}, "Huang_Rhys_factor": {"HSE06": 55.0, "DD-r²SCAN": 56.0, "HISS": 57.0, "r²SCAN": 53.0}}], "electron_capture": {"reaction": "H_i–N_i(-1) + e⁻ → H_i–N_i(-2)", "centre": "repulsive", "energy_released_eV": {"HSE06": 2.87, "DD-r²SCAN": 3.24, "HISS": 3.16, "r²SCAN": 2.43}, "Marcus's_barrier_eV": {"HSE06": 0.23, "DD-r²SCAN": 0.35, "HISS": 0.28, "r²SCAN": 0.14}, "emitted_light_eV": {"HSE06": 1.14, "DD-r²SCAN": 1.47, "HISS": 1.33, "r²SCAN": 0.83}, "its_width_at_0_K_eV": {"HSE06": 0.61, "DD-r²SCAN": 0.61, "HISS": 0.62, "r²SCAN": 0.57}, "absorbed_light_that_frees_the_carrier_eV": {"HSE06": 4.43, "DD-r²SCAN": 4.86, "HISS": 4.84, "r²SCAN": 3.84}, "doubts_on_the_cross_section": "The coupling along the line is very weak, as it is where symmetry forbids it, so other vibrations, or a band just past the edge, may carry the capture. With the coupling at H_i–N_i(-1) instead, HSE06 gives 3.1e-24 cm².", "direct_multiphonon_cross_section_at_300_K_cm²": {"HSE06": 1.9e-20, "DD-r²SCAN": 8.4e-22, "HISS": 4.6e-21, "r²SCAN": 1.6e-19}, "its_range_among_the_hybrids_in_decades": 1.4, "in_HSE06": {"coupling_eV_per_u½Å": 0.0034, "coupling_taken_at": "H_i–N_i(-2)", "Sommerfeld_factor_at_300_K": 0.009, "coefficient_at_300_K_cm³_per_s": 1.8e-13, "cross_section_cm²": {"150 K": 9.5e-22, "450 K": 1.1e-19}, "its_activation_energy_near_300_K_eV": 0.12}}, "hole_capture": {"reaction": "H_i–N_i(-2) + h⁺ → H_i–N_i(-1)", "centre": "attractive", "energy_released_eV": {"HSE06": 2.85, "DD-r²SCAN": 3.34, "HISS": 3.42, "r²SCAN": 2.16}, "barrier_rests_on_an_extended_curve_in": "HSE06, DD-r²SCAN, HISS and r²SCAN", "Marcus's_barrier_eV": {"HSE06": 0.22, "DD-r²SCAN": 0.4, "HISS": 0.39, "r²SCAN": 0.07}, "emitted_light_eV": {"HSE06": 1.29, "DD-r²SCAN": 1.72, "HISS": 1.73, "r²SCAN": 0.74}, "its_width_at_0_K_eV": {"HSE06": 0.53, "DD-r²SCAN": 0.55, "HISS": 0.56, "r²SCAN": 0.5}, "absorbed_light_that_frees_the_carrier_eV": {"HSE06": 4.58, "DD-r²SCAN": 5.11, "HISS": 5.25, "r²SCAN": 3.75}, "doubts_on_the_cross_section": "With the coupling at H_i–N_i(-2) instead, HSE06 gives 2.6e-18 cm². An attractive centre often captures much faster through its hydrogen-like states. A value over 1.4e-14 cm² passes what s-wave scattering allows at 300 K, so it only shows that the capture is very fast.", "direct_multiphonon_cross_section_at_300_K_cm²": {"HSE06": 7e-17, "DD-r²SCAN": 2e-19, "HISS": 4.3e-19, "r²SCAN": 2.7e-14}, "its_range_among_the_hybrids_in_decades": 2.5, "in_HSE06": {"coupling_eV_per_u½Å": 0.021, "coupling_taken_at": "H_i–N_i(-1)", "Sommerfeld_factor_at_300_K": 30.0, "coefficient_at_300_K_cm³_per_s": 4.7e-10, "cross_section_cm²": {"150 K": 2e-17, "450 K": 2.6e-16}, "its_activation_energy_near_300_K_eV": 0.07}}, "agreement_between_methods": {"the_level_lies": {"in the gap's lower half": "HSE06 and r²SCAN", "in the gap's upper half": "DD-r²SCAN and HISS"}, "the_lower_barrier_on_the_curves_is": {"the electron's": "HSE06, DD-r²SCAN and HISS", "neither, within 0.05 eV or both too high": "r²SCAN"}, "the_electron's_capture_is": {"inverted": "HSE06, DD-r²SCAN, HISS and r²SCAN"}, "the_hole's_capture_is": {"inverted": "HSE06, DD-r²SCAN, HISS and r²SCAN"}, "range_of_λ_among_the_hybrids_as_percent_of_its_mean": 7}, "atoms_in_HSE06": {"orbital_that_takes_the_carrier": "By Löwdin's projections at x = 0.5 and one k-point, which can make like atoms differ, it has 49% on N1 (mostly p), 26% on O2 (mostly p) and 6% on Hf3 (mostly d), and 2% on the half of the atoms that is furthest from the defect.", "bonds_and_near_distances_that_change_most_Å_from_-1_to_-2": ["Hf7–O2 3.065 → 2.689", "N1–O2 2.07 → 2.40", "Hf1–O10 2.267 → 2.412", "Hf3–N1 2.318 → 2.175", "Hf2–N1 2.285 → 2.143", "Hf1–O7 2.300 → 2.405", "O9–Hf2 2.267 → 2.365"], "columns": "atom | place at x = 0, in Å from the defect's middle | move to x = 1, in Å | moments at x = 0 and 1, in μB | Bader charges likewise", "nearest_atoms": ["N1 | -0.23 -0.31 -0.32 | 0.05 -0.06 -0.09 | 0.50 0.00 | -1.17 -1.50", "H1 | 0.23 0.31 0.32 | 0.00 0.00 -0.13 | 0.02 0.00 | 0.33 0.30", "O1 | 1.21 1.28 1.60 | 0.01 0.00 -0.01 | 0.00 0.00 | -1.42 -1.42", "O2 | -0.84 -1.41 1.32 | -0.11 -0.18 0.19 | 0.32 0.00 | -1.17 -1.35", "O3 | 1.71 1.24 -1.01 | 0.02 0.02 -0.01 | 0.02 0.00 | -1.40 -1.40", "Hf1 | -2.20 0.10 0.59 | 0.12 -0.10 -0.02 | 0.00 0.00 | 2.75 2.73", "O4 | -1.28 1.92 0.01 | 0.02 -0.04 -0.01 | 0.01 0.00 | -1.35 -1.36", "Hf2 | 0.54 -2.42 0.11 | -0.09 0.07 0.02 | 0.03 0.00 | 2.74 2.71", "Hf3 | 0.93 -0.30 -2.33 | -0.04 0.02 0.03 | 0.05 0.00 | 2.75 2.72", "O5 | -0.01 -2.10 -1.98 | -0.01 -0.03 -0.03 | 0.00 0.00 | -1.34 -1.34", "Hf4 | 0.56 2.80 0.19 | 0.00 -0.01 0.00 | 0.00 0.00 | 2.75 2.75", "Hf5 | 2.81 0.15 0.61 | -0.01 -0.01 -0.01 | 0.00 0.00 | 2.77 2.76", "Hf6 | 0.15 -0.33 2.88 | -0.02 -0.04 0.00 | 0.00 0.00 | 2.75 2.74", "O6 | 1.70 -1.35 1.83 | -0.02 0.00 0.01 | 0.00 0.00 | -1.41 -1.41", "O7 | -3.43 1.18 -1.02 | 0.00 -0.01 -0.01 | 0.00 0.00 | -1.41 -1.41", "O8 | -1.10 -1.70 3.71 | -0.05 0.13 0.17 | 0.02 0.00 | -1.34 -1.34", "O9 | 1.69 -4.02 -1.00 | -0.01 0.00 0.01 | 0.00 0.00 | -1.40 -1.40", "O10 | -3.86 1.27 1.60 | 0.00 0.00 0.01 | 0.00 0.00 | -1.42 -1.42", "Hf7 | -2.73 -2.84 3.25 | 0.09 0.06 -0.04 | 0.00 0.00 | 2.78 2.78"]}, "curves_in_HSE06": {"columns": "x | Q in u½Å | the cell's energy in eV above its own minimum, of H_i–N_i(-1) | of H_i–N_i(-2). Brackets mark a point that the curve leaves out, as one charge's electrons are changing their state there or before it, and a dash one that wasn't obtained.", "points": ["-1.22 | -4.72 | 2.578 | –", "-0.91 | -3.54 | 1.414 | (5.138)", "-0.61 | -2.39 | 0.617 | 3.841", "-0.32 | -1.22 | 0.155 | 2.541", "0.00 | 0.00 | 0.000 | 1.446", "0.25 | 0.97 | 0.089 | 0.802", "0.50 | 1.94 | 0.345 | 0.352", "0.75 | 2.91 | 0.749 | 0.087", "1.00 | 3.88 | 1.281 | 0.000", "1.32 | 5.11 | 2.086 | 0.139", "1.66 | 6.43 | (3.012) | 0.604", "2.00 | 7.75 | – | 1.411", "2.34 | 9.08 | – | 2.620"]}, "host_crystal": {"primitive_cell_Å": ["5.1136 0.0000 -0.0068", "0.0000 5.1816 0.0000", "-0.8647 0.0000 5.2237"], "supercell_matrix": [[-1, 2, -1], [1, 2, 1], [2, -1, -1]], "nearest_image_Å": 12.4, "means_over_directions_in_r²SCAN": {"optical_permittivity": 4.55, "static_permittivity": 17.6, "mean_longitudinal_optical_phonon_meV": 83}, "masses_of_one_band_and_valley_in_HSE06": {"electron": {"density_of_states": 1.6, "harmonic_mean": 1.3}, "hole": {"density_of_states": 3.1, "harmonic_mean": 2.7}}}, "notes_on_the_results": {"notes_with_values_in_HSE06_unless_they_name_another_method": ["H_i–N_i(-1) is never the lowest charge (a negative U), by at least 0.53 eV: 0 and -2 are equal at 3.34 eV from the valence band's edge.", "This H_i–N_i(-2) lies 0.05 eV above the lowest that was found at that charge. The level between the two charges' lowest states is at 2.81 eV from the valence band's edge.", "The search for starts, in HSE06 or r²SCAN, met a state well under its own lowest H_i–N_i(-2), at this charge or another, in which the host had rearranged further or another defect had formed. That state wasn't taken as a start.", "When the lowest H_i–N_i(-2) was given a hole, it relaxed to a state 0.32 eV above the lowest H_i–N_i(-1)."]}, "run_times": ["HSE06 relaxation and search for lower electronic states in our DFT code, 4 runs (146 atoms): 29 to 40 s each on one H200.", "HSE06 in our DFT code: both charges' relaxations, the points of both curves, and the searches for lower electronic states (146 atoms): 221 s on one H100.", "HSE06 relaxation of the perfect supercell, and band edges in the primitive cell, in our DFT code (144 atoms): 19 s on one H200.", "HSE06 electron–phonon couplings with the band edges in our DFT code (146 atoms): 175 s on one H200.", "DD-r²SCAN in our DFT code: both charges' relaxations, the points of both curves, and the searches for lower electronic states (146 atoms): 280 s on one H200.", "DD-r²SCAN relaxation of the perfect supercell, and band edges in the primitive cell, in our DFT code (144 atoms): 17 s on one H200.", "HISS in our DFT code: both charges' relaxations, the points of both curves, and the searches for lower electronic states (146 atoms): 288 s on one H200.", "HISS relaxation of the perfect supercell, and band edges in the primitive cell, in our DFT code (144 atoms): 49 s on one H200.", "r²SCAN in our DFT code: both charges' relaxations, the points of both curves, and the searches for lower electronic states (146 atoms): 1,562 s on 32 vCPUs (Intel Xeon).", "r²SCAN relaxation of the perfect supercell, and band edges in the primitive cell, in our DFT code (144 atoms): 20 s on 32 vCPUs (AMD EPYC)."]}